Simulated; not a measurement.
{"formula": "BeS", "space_group": "P6_3mc", "property": "electronic permittivity and Born charges", "method": {"name": "HSE06 perturbation theory, with the ions held, on the structure from r²SCAN", "program": "dft", "known_error": "In our tests of HSE06 on 19 crystals without moments, the electronic permittivity was typically 2% from the measured one, and at worst 35% too low."}, "notes": ["The indices and the reflectance, at normal incidence, hold well below the gap and above the vibrations, and the polarisability is by Clausius and Mossotti's relation. A single permittivity is a mean over directions, and the single index and the reflectance follow from the mean electronic permittivity. The principal indices are listed lowest first, and the birefringence is their spread.", "Tensors have x along a and y in the plane of a and b, and a Born tensor is that of the atom at its site's listed position, with a row for each direction of the field.", "The structure's stability wasn't tested in HSE06.", "The remaining notes are on the crystal's structure and ground state.", "The gap in r²SCAN is typically 20 to 30% too narrow, by our tests."], "values": {"electronic_permittivity": 4.9, "refractive_index": 2.21, "principal_refractive_indices": [2.206, 2.206, 2.23], "birefringence": 0.024, "reflectance_below_the_gap": 0.143, "electronic_polarisability_Å3_per_formula_unit": 3.9, "electronic_permittivity_tensor": [[4.87, 0, 0], [0, 4.87, 0], [0, 0, 4.97]], "born_charges_e": [{"site": "Be", "mean": 1.64, "tensor": [[1.61, 0, 0], [0, 1.61, 0], [0, 0, 1.7]]}, {"site": "S", "mean": -1.64, "tensor": [[-1.61, 0, 0], [0, -1.61, 0], [0, 0, -1.7]]}]}, "structure": {"cell": {"a": 3.434, "c": 5.661}, "sites": [["Be", "2b", "1/3", "2/3", 0], ["S", "2b", "1/3", "2/3", 0.374]], "relaxed_in": "r²SCAN", "starting_structure": "a calculated one from the Alexandria database"}, "ground_state": {"method": "r²SCAN", "program": "dft", "energy_above_hull_meV_per_atom": 8, "magnetic_order": "none"}, "notes_on_the_results": {"notes": ["The remaining notes are on the crystal's structure and ground state.", "The crystal lies 8 meV per atom above another structure of this formula, a measured one (COD 9008836) in space group F-43m."]}, "run_times": {"this_property": ["HSE06 single point (4 atoms, 75 k-points): 6 s on 16 vCPUs (Intel Xeon).", "HSE06 DFPT permittivity and Born charges with their ground state (4 atoms, 75 k-points, further k-points of its own for the field's response): 13 s on 16 vCPUs (Intel Xeon).", "Together these used 5.1 vCPU-minutes."]}}